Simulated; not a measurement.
{"formula": "Rb4NaHg3F12", "space_group": "Im-3m", "property": "magnetic moments under pressure", "method": {"name": "r²SCAN, from cells of slightly less and more volume with the shape and atoms relaxed, at 0 K", "program": "dft", "known_error": "In our tests of r²SCAN on three strongly magnetic metals, the net moment's fall with pressure was within 12% of the measured one in two of them, but three times too small in YFe₂, and in 29 crystals whose d ln m/d ln V was 1 or more, another meta-GGA found no magnetic order in half, and typically differed by a factor of two in the rest."}, "notes": ["The values leave out spin–orbit coupling.", "The remaining notes are on the crystal's structure and ground state.", "Without a U, r²SCAN can turn an insulating oxide or halide with moments into a metal.", "r²SCAN can give a metal moments that are too large, or that the real one lacks, and can choose the wrong order."], "caution": "The crystal's structure or ground state is in some doubt; see the notes after the results.", "values": {"log_moment_slope_with_log_volume": 0.26, "hydrostatic_bulk_modulus_GPa": 47.5}, "structure": {"cell": {"a": 8.949}, "sites": [["Rb", "8c", 0.25, 0.25, 0.25], ["Na", "2a", 0, 0, 0], ["Hg", "6b", 0, 0.5, 0.5], ["F", "12d", 0.25, 0, 0.5], ["F", "12e", 0.2561, 0, 0]], "relaxed_in": "r²SCAN", "starting_structure": "a calculated one from the Alexandria database"}, "ground_state": {"method": "r²SCAN", "program": "dft", "energy_above_hull_meV_per_atom": 1, "magnetic_order": "ferromagnetic"}, "notes_on_the_results": {"notes": ["With 2% less and more volume (steps of 0.02 in ln V), and the shape and atoms relaxed, in the same magnetic order, the pressure changes by +1.00 and −0.90 GPa, which is a bulk modulus of 47.5 GPa.", "The integral of the spin density's size, which is 0.06 μB per atom, changes by −0.59% when squeezed and by +0.43% when stretched, so d ln m/d ln V is 0.26. The net moment changes by −0.003 and +0.001 μB per formula unit.", "The remaining notes are on the crystal's structure and ground state.", "The ground state's Fermi level lies about 0.3 eV below a gap of about 2.3 eV, with 1 hole between them for every 20 atoms. A functional without exact exchange, or a high symmetry, can spread out a carrier that the real crystal traps."]}, "run_times": {"this_property": ["r²SCAN relaxation in a fixed cell, 3 runs (20 atoms, 7×7×7 k-mesh, spin-polarised, 3 steps): 23 to 31 s each on 16 vCPUs (Intel Xeon), summing to 80 s."]}}